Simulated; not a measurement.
{"material": "amorphous Ti₁O₁.₇₁N₀.₁₉ on InGaAs₂", "family": "amorphous insulators on silicon, germanium and other cubic channels", "design": {"channel": "InGaAs2", "host": "Ti", "guest": null, "share": 0.5, "nitrogen": 0.1}, "what": "one periodic stack of amorphous Ti₁O₁.₇₁N₀.₁₉ and InGaAs₂(001), with two interfaces", "formula": "Ga24In24Ti50As40N10O97", "method": "A stack is periodic, with two abrupt interfaces on InGaAs₂(001), and has no native oxide, interlayer, hydrogen or fixed charge. Both of the channel's faces end in Ga and In. The insulator has just enough extra anions to take the electrons of the faces' cut bonds. The channel is an unstrained, ordered cell of eight atoms, and not a random alloy. The insulator was melted and quenched between the faces by the learned potential PET-MAD, with every mass set to 25 u, under restraints that keep the channel whole, its back bonds free of anions, the anions apart and the film unpolarised. Then r²SCAN relaxed it for up to about eight steps at one k-point, with the channel's inner planes held, and lined up the two sides by the potentials at their atoms. The insulator's edges are medians over 6 cells of the glass alone, which PET-MAD quenched and r²SCAN relaxed. They are from PBE0 with 1/ε∞ of exact exchange, in one snapshot of PET-MAD's zero-point and 300 K vibrations. The channel's edges are HSE06's at r²SCAN's lattice, with the valence edge raised as spin–orbit coupling raises r²SCAN's. The code is our DFT code, but for the channel's lattice and spin–orbit shift and the glass's ε∞, which are VASP's.", "check_against_measurements": {"summary": "This method failed its check, against internal photoemission from one group on 12 channels and photoemission from seven groups on silicon. Between channels, a change in the insulator's conduction edge over the channel's valence edge was 0.68 eV off (root mean square), where 0.5 was allowed and predicting no change gives 0.70. A change of insulator was 0.69 eV off for electrons, against 0.64, and 0.87 for holes, against 0.92. Without silica, both were about twice as far off as predicting no change. Against internal photoemission, the conduction edges of insulators other than silica lay 0.5 eV too low on silicon, on average, and 0.5 eV too high on germanium. Barriers for holes were 0.7 eV too high on average, and Al₂O₃'s and HfO₂'s on silicon 0.9 to 2.3 eV too high. Nine of the alloy channels weren't compared, SiGe among them. The channel's gap, which the barrier for electrons subtracts, is unchecked, as are the density, the permittivity and the bonds.", "properties": {}}, "caveats": ["The potential feels no long-range field, and it sets where the ions near the interface end up, and so the interface's dipole. Melting eight pairs again in r²SCAN moved their mean barriers by up to 0.7 eV, and the standard errors leave that out.", "A stack has a gap if r²SCAN gives it over 0.3 eV at its one k-point. The others are averaged in, and the mean is unsound if they are the majority.", "By our own rule, a cell is partly crystallised if its cations' strongest Bragg peak is over half a perfect crystal's. Glassy ones have 0.15 to 0.4 of it, and some lie between.", "The hybrid's gaps of these glasses can miss those of real films by about 2 eV either way. Silica's is 9.9 eV against a measured 8.9 (Afanas'ev and Stesmans, 2000)."], "this_stack": {"electron_barrier_ev": 1.429, "hole_barrier_ev": 1.962, "r2scan_gap_at_one_k_point_ev": 1.302}, "mean_of_all_stacks": {"electron_barrier_ev": 1.251, "hole_barrier_ev": 2.14, "percent_with_a_gap": 100.0}, "partly_crystallised": false, "strongest_bragg_peak_of_the_cations": 0.239, "mean_atom_of_the_channel_faces": {"bonds_to_insulator_anions": 2.188, "bonds_to_insulator_cations": 0.188, "bonds_along_the_face": 0.0, "share_with_under_four_bonds": 0.0}, "largest_force_left_ev_angstrom": 0.061, "quench_ps": 13.8, "structure_from_learned_potential": {"lattice_angstrom": [[11.782, 0.0, 0.0], [0.0, 11.782, 0.0], [0.0, 0.0, 31.717]], "sites_fractional": [["Ga", 0.0139, 0.9833, 0.4892], ["In", 0.2898, 0.2854, 0.4658], ["Ga", 0.036, 0.5451, 0.4551], ["In", 0.2584, 0.761, 0.457], ["Ga", 0.4885, 0.9796, 0.4565], ["In", 0.7666, 0.261, 0.4707], ["Ga", 0.511, 0.4887, 0.4644], ["In", 0.7198, 0.6997, 0.4748], ["As", 0.1257, 0.3805, 0.421], ["As", 0.3844, 0.1283, 0.4186], ["As", 0.1075, 0.8908, 0.4218], ["As", 0.3928, 0.6201, 0.4181], ["As", 0.6254, 0.3695, 0.4184], ["As", 0.8975, 0.1257, 0.4257], ["As", 0.6268, 0.8608, 0.4186], ["As", 0.8788, 0.6337, 0.4165], ["Ga", 0.9951, 0.2487, 0.3741], ["In", 0.2461, 0.0019, 0.372], ["Ga", 0.9997, 0.7588, 0.3726], ["In", 0.2537, 0.5031, 0.3707], ["Ga", 0.5051, 0.25, 0.3713], ["In", 0.7567, 0.0075, 0.3753], ["Ga", 0.5043, 0.7512, 0.3714], ["In", 0.7523, 0.5001, 0.3708], ["As", 0.1151, 0.125, 0.325], ["As", 0.385, 0.375, 0.325], ["As", 0.1151, 0.625, 0.325], ["As", 0.385, 0.875, 0.325], ["As", 0.6151, 0.125, 0.325], ["As", 0.885, 0.375, 0.325], ["As", 0.6151, 0.625, 0.325], ["As", 0.885, 0.875, 0.325], ["Ga", 0.0, 0.0, 0.2786], ["In", 0.25, 0.25, 0.2786], ["Ga", 0.0, 0.5, 0.2786], ["In", 0.25, 0.75, 0.2786], ["Ga", 0.5, 0.0, 0.2786], ["In", 0.75, 0.25, 0.2786], ["Ga", 0.5, 0.5, 0.2786], ["In", 0.75, 0.75, 0.2786], ["As", 0.1151, 0.375, 0.2322], ["As", 0.385, 0.125, 0.2322], ["As", 0.1151, 0.875, 0.2322], ["As", 0.385, 0.625, 0.2322], ["As", 0.6151, 0.375, 0.2322], ["As", 0.885, 0.125, 0.2322], ["As", 0.6151, 0.875, 0.2322], ["As", 0.885, 0.625, 0.2322], ["Ga", 0.0, 0.25, 0.1857], ["In", 0.25, 0.0, 0.1857], ["Ga", 0.0, 0.75, 0.1857], ["In", 0.25, 0.5, 0.1857], ["Ga", 0.5, 0.25, 0.1857], ["In", 0.75, 0.0, 0.1857], ["Ga", 0.5, 0.75, 0.1857], ["In", 0.75, 0.5, 0.1857], ["As", 0.1151, 0.125, 0.1393], ["As", 0.385, 0.375, 0.1393], ["As", 0.1151, 0.625, 0.1393], ["As", 0.385, 0.875, 0.1393], ["As", 0.6151, 0.125, 0.1393], ["As", 0.885, 0.375, 0.1393], ["As", 0.6151, 0.625, 0.1393], ["As", 0.885, 0.875, 0.1393], ["Ga", 0.9996, 0.0034, 0.0938], ["In", 0.2527, 0.2477, 0.0926], ["Ga", 0.0009, 0.4995, 0.0958], ["In", 0.2551, 0.7455, 0.0923], ["Ga", 0.5034, 0.9978, 0.0947], ["In", 0.75, 0.2469, 0.0905], ["Ga", 0.5038, 0.5021, 0.0923], ["In", 0.7486, 0.7469, 0.0934], ["As", 0.1206, 0.385, 0.0503], ["As", 0.3914, 0.1186, 0.0479], ["As", 0.1252, 0.8866, 0.0498], ["As", 0.3956, 0.6296, 0.0436], ["As", 0.6219, 0.3831, 0.0442], ["As", 0.8918, 0.1229, 0.0433], ["As", 0.6201, 0.8787, 0.0478], ["As", 0.8797, 0.6111, 0.0499], ["Ga", 0.0127, 0.2611, 0.0027], ["In", 0.279, 0.9805, 0.9966], ["Ga", 0.9882, 0.7612, 0.0172], ["In", 0.2594, 0.4945, 0.0015], ["Ga", 0.4856, 0.2685, 0.0047], ["In", 0.7698, 0.9772, 0.9993], ["Ga", 0.5035, 0.7727, 0.9976], ["In", 0.7974, 0.462, 0.9953], ["O", 0.9672, 0.5385, 0.507], ["O", 0.4222, 0.8875, 0.9698], ["O", 0.2375, 0.3224, 0.903], ["Ti", 0.157, 0.7184, 0.9317], ["O", 0.2606, 0.3161, 0.7393], ["O", 0.2142, 0.8678, 0.9448], ["O", 0.6678, 0.3238, 0.868], ["O", 0.701, 0.994, 0.657], ["Ti", 0.2842, 0.4781, 0.6138], ["O", 0.4917, 0.0448, 0.6359], ["O", 0.0782, 0.8727, 0.7849], ["O", 0.0301, 0.332, 0.5429], ["O", 0.088, 0.1836, 0.6022], ["O", 0.0568, 0.9593, 0.6189], ["Ti", 0.1074, 0.8591, 0.839], ["O", 0.2653, 0.2715, 0.531], ["Ti", 0.8161, 0.535, 0.7671], ["Ti", 0.5003, 0.86, 0.5314], ["O", 0.4295, 0.2448, 0.7815], ["Ti", 0.5608, 0.6195, 0.8053], ["O", 0.4351, 0.7285, 0.8041], ["O", 0.1655, 0.6863, 0.8194], ["Ti", 0.2462, 0.2066, 0.7927], ["Ti", 0.5604, 0.5272, 0.7162], ["Ti", 0.1337, 0.3677, 0.7064], ["O", 0.8553, 0.4159, 0.7971], ["O", 0.451, 0.9853, 0.8846], ["O", 0.6983, 0.9934, 0.5706], ["Ti", 0.1496, 0.9019, 0.5817], ["O", 0.5841, 0.5867, 0.6666], ["N", 0.5987, 0.5801, 0.5014], ["O", 0.6685, 0.216, 0.5247], ["N", 0.1623, 0.5776, 0.7366], ["O", 0.6992, 0.4667, 0.9419], ["Ti", 0.6548, 0.6981, 0.9053], ["Ti", 0.7531, 0.1589, 0.6562], ["O", 0.5777, 0.6185, 0.8662], ["Ti", 0.2953, 0.0525, 0.7038], ["O", 0.8876, 0.9314, 0.7047], ["O", 0.0289, 0.7813, 0.714], ["Ti", 0.2842, 0.6082, 0.6964], ["N", 0.2494, 0.5811, 0.9448], ["Ti", 0.3843, 0.5774, 0.9121], ["O", 0.663, 0.8396, 0.8803], ["O", 0.3447, 0.329, 0.9862], ["O", 0.3988, 0.858, 0.4859], ["O", 0.0435, 0.994, 0.8547], ["N", 0.7596, 0.7643, 0.6626], ["O", 0.4959, 0.4895, 0.7937], ["O", 0.8862, 0.2357, 0.8358], ["O", 0.3464, 0.621, 0.6365], ["Ti", 0.6145, 0.7412, 0.6836], ["O", 0.333, 0.334, 0.606], ["O", 0.0752, 0.4612, 0.8426], ["O", 0.8086, 0.3734, 0.5241], ["Ti", 0.6047, 0.3727, 0.9174], ["O", 0.3578, 0.1066, 0.9452], ["O", 0.9579, 0.0526, 0.7701], ["O", 0.6839, 0.6244, 0.5865], ["O", 0.9325, 0.611, 0.5748], ["Ti", 0.0947, 0.5675, 0.7866], ["O", 0.9557, 0.6133, 0.764], ["O", 0.1383, 0.4973, 0.5929], ["O", 0.0484, 0.7698, 0.8883], ["Ti", 0.315, 0.7113, 0.8401], ["Ti", 0.712, 0.3306, 0.5729], ["O", 0.307, 0.1339, 0.8388], ["N", 0.6851, 0.2054, 0.6061], ["N", 0.5642, 0.6729, 0.7413], ["Ti", 0.7897, 0.894, 0.5423], ["Ti", 0.1267, 0.2063, 0.5473], ["N", 0.3145, 0.556, 0.8604], ["O", 0.8051, 0.0456, 0.8434], ["O", 0.7549, 0.5003, 0.714], ["Ti", 0.6044, 0.1102, 0.5578], ["O", 0.381, 0.9301, 0.7039], ["Ti", 0.4104, 0.3425, 0.5559], ["Ti", 0.8289, 0.9147, 0.6535], ["O", 0.6504, 0.0039, 0.9472], ["O", 0.2295, 0.4467, 0.6692], ["O", 0.1184, 0.6654, 0.4838], ["Ti", 0.266, 0.2343, 0.9482], ["Ti", 0.0103, 0.7073, 0.5275], ["Ti", 0.5562, 0.2149, 0.7449], ["O", 0.9224, 0.6148, 0.6515], ["O", 0.4532, 0.1732, 0.5689], ["O", 0.8105, 0.6847, 0.9168], ["O", 0.5412, 0.0145, 0.5107], ["O", 0.0806, 0.1167, 0.5058], ["O", 0.0638, 0.3983, 0.7656], ["Ti", 0.7261, 0.2019, 0.8391], ["Ti", 0.2257, 0.4273, 0.8607], ["Ti", 0.3505, 0.8781, 0.9127], ["O", 0.659, 0.1956, 0.7899], ["Ti", 0.5341, 0.0856, 0.9241], ["O", 0.853, 0.8328, 0.5948], ["O", 0.0884, 0.2366, 0.6856], ["Ti", 0.7352, 0.9718, 0.8887], ["Ti", 0.5429, 0.016, 0.6862], ["Ti", 0.9209, 0.7824, 0.9296], ["Ti", 0.8503, 0.4358, 0.6688], ["Ti", 0.5559, 0.5727, 0.5568], ["O", 0.4656, 0.7133, 0.561], ["Ti", 0.0226, 0.9364, 0.7339], ["O", 0.9888, 0.4486, 0.6913], ["O", 0.8319, 0.4151, 0.6046], ["O", 0.8986, 0.0932, 0.6475], ["O", 0.8699, 0.7567, 0.5125], ["O", 0.1364, 0.1942, 0.9742], ["Ti", 0.058, 0.1068, 0.6492], ["Ti", 0.8069, 0.6873, 0.6132], ["Ti", 0.364, 0.0645, 0.5999], ["O", 0.4252, 0.3794, 0.4936], ["Ti", 0.9296, 0.4414, 0.5502], ["O", 0.8611, 0.9279, 0.9148], ["Ti", 0.0617, 0.6181, 0.6128], ["O", 0.09, 0.2135, 0.8133], ["O", 0.5744, 0.4031, 0.5686], ["O", 0.9065, 0.3411, 0.9758], ["O", 0.442, 0.9411, 0.7866], ["O", 0.2836, 0.3736, 0.8129], ["Ti", 0.3694, 0.9954, 0.832], ["O", 0.4448, 0.1246, 0.7149], ["O", 0.5818, 0.8777, 0.7185], ["O", 0.3968, 0.5082, 0.7188], ["O", 0.4377, 0.9216, 0.5768], ["O", 0.8732, 0.8381, 0.9869], ["N", 0.0382, 0.706, 0.9652], ["O", 0.5448, 0.3604, 0.7296], ["O", 0.6293, 0.1113, 0.8801], ["O", 0.7184, 0.6086, 0.7989], ["O", 0.4725, 0.4471, 0.9196], ["O", 0.0707, 0.8704, 0.5262], ["N", 0.3785, 0.7358, 0.8983], ["Ti", 0.3963, 0.7653, 0.612], ["O", 0.1394, 0.653, 0.6618], ["O", 0.3381, 0.7307, 0.7229], ["O", 0.1223, 0.0107, 0.6991], ["Ti", 0.9939, 0.3485, 0.8121], ["O", 0.2351, 0.0318, 0.5664], ["O", 0.5084, 0.7997, 0.6471], ["Ti", 0.3919, 0.3872, 0.7637], ["O", 0.5737, 0.6984, 0.9539], ["O", 0.6567, 0.8191, 0.5221], ["Ti", 0.4521, 0.8191, 0.7475], ["O", 0.2489, 0.0858, 0.7602], ["O", 0.391, 0.501, 0.5654], ["O", 0.8649, 0.9862, 0.508], ["O", 0.2668, 0.8453, 0.6159], ["Ti", 0.0258, 0.6396, 0.7037], ["O", 0.5561, 0.2344, 0.9504], ["O", 0.2773, 0.0985, 0.6476], ["O", 0.6461, 0.1434, 0.7029], ["N", 0.2669, 0.8808, 0.8521], ["O", 0.8101, 0.2947, 0.6785], ["Ti", 0.9629, 0.0929, 0.8226], ["O", 0.1074, 0.7307, 0.5779]]}, "structure_after_r2scan": {"lattice_angstrom": [[11.782, 0.0, 0.0], [0.0, 11.782, 0.0], [0.0, 0.0, 31.717]], "sites_fractional": [["Ga", 0.0069, 0.9804, 0.4855], ["In", 0.2839, 0.2804, 0.4635], ["Ga", 0.0324, 0.5409, 0.453], ["In", 0.2528, 0.7598, 0.4566], ["Ga", 0.4882, 0.9771, 0.4545], ["In", 0.763, 0.257, 0.4697], ["Ga", 0.5046, 0.4859, 0.4628], ["In", 0.7143, 0.6971, 0.4734], ["As", 0.1215, 0.3762, 0.4196], ["As", 0.3843, 0.1264, 0.4174], ["As", 0.1043, 0.8875, 0.4198], ["As", 0.3889, 0.6206, 0.4179], ["As", 0.6224, 0.3663, 0.4178], ["As", 0.8953, 0.1253, 0.4244], ["As", 0.6254, 0.8581, 0.4172], ["As", 0.8759, 0.633, 0.4157], ["Ga", 0.9939, 0.2472, 0.373], ["In", 0.2457, 0.0004, 0.3717], ["Ga", 0.9984, 0.7555, 0.3716], ["In", 0.2517, 0.5012, 0.3708], ["Ga", 0.5033, 0.2489, 0.3707], ["In", 0.7556, 0.0056, 0.375], ["Ga", 0.5015, 0.7493, 0.3709], ["In", 0.7503, 0.4979, 0.3708], ["As", 0.1151, 0.125, 0.325], ["As", 0.385, 0.375, 0.325], ["As", 0.1151, 0.625, 0.325], ["As", 0.385, 0.875, 0.325], ["As", 0.6151, 0.125, 0.325], ["As", 0.885, 0.375, 0.325], ["As", 0.6151, 0.625, 0.325], ["As", 0.885, 0.875, 0.325], ["Ga", 0.0, 0.0, 0.2786], ["In", 0.25, 0.25, 0.2786], ["Ga", 0.0, 0.5, 0.2786], ["In", 0.25, 0.75, 0.2786], ["Ga", 0.5, 0.0, 0.2786], ["In", 0.75, 0.25, 0.2786], ["Ga", 0.5, 0.5, 0.2786], ["In", 0.75, 0.75, 0.2786], ["As", 0.1151, 0.375, 0.2322], ["As", 0.385, 0.125, 0.2322], ["As", 0.1151, 0.875, 0.2322], ["As", 0.385, 0.625, 0.2322], ["As", 0.6151, 0.375, 0.2322], ["As", 0.885, 0.125, 0.2322], ["As", 0.6151, 0.875, 0.2322], ["As", 0.885, 0.625, 0.2322], ["Ga", 0.0, 0.25, 0.1857], ["In", 0.25, 0.0, 0.1857], ["Ga", 0.0, 0.75, 0.1857], ["In", 0.25, 0.5, 0.1857], ["Ga", 0.5, 0.25, 0.1857], ["In", 0.75, 0.0, 0.1857], ["Ga", 0.5, 0.75, 0.1857], ["In", 0.75, 0.5, 0.1857], ["As", 0.1151, 0.125, 0.1393], ["As", 0.385, 0.375, 0.1393], ["As", 0.1151, 0.625, 0.1393], ["As", 0.385, 0.875, 0.1393], ["As", 0.6151, 0.125, 0.1393], ["As", 0.885, 0.375, 0.1393], ["As", 0.6151, 0.625, 0.1393], ["As", 0.885, 0.875, 0.1393], ["Ga", 0.9996, 0.0021, 0.0929], ["In", 0.2533, 0.2467, 0.0924], ["Ga", 0.0002, 0.4994, 0.0954], ["In", 0.2549, 0.7457, 0.0918], ["Ga", 0.5022, 0.9985, 0.0936], ["In", 0.7497, 0.2462, 0.0904], ["Ga", 0.5038, 0.5015, 0.0919], ["In", 0.7468, 0.7483, 0.0928], ["As", 0.1185, 0.3821, 0.05], ["As", 0.3864, 0.1151, 0.0459], ["As", 0.1199, 0.8808, 0.0478], ["As", 0.3952, 0.6277, 0.0428], ["As", 0.6189, 0.3798, 0.0433], ["As", 0.8886, 0.1198, 0.0423], ["As", 0.6175, 0.8786, 0.046], ["As", 0.8736, 0.606, 0.0496], ["Ga", 0.0103, 0.2574, 0.0027], ["In", 0.269, 0.9778, 0.9944], ["Ga", 0.9788, 0.7559, 0.0162], ["In", 0.2564, 0.4934, 0.0012], ["Ga", 0.4799, 0.2663, 0.0032], ["In", 0.7651, 0.9765, 0.9958], ["Ga", 0.5002, 0.771, 0.9962], ["In", 0.7956, 0.4533, 0.9945], ["O", 0.9664, 0.5329, 0.5054], ["O", 0.4105, 0.8802, 0.9685], ["O", 0.2284, 0.3195, 0.9018], ["Ti", 0.1406, 0.7138, 0.93], ["O", 0.2516, 0.3121, 0.7362], ["O", 0.2038, 0.8602, 0.9416], ["O", 0.658, 0.323, 0.8658], ["O", 0.6862, 0.9873, 0.6547], ["Ti", 0.2736, 0.4719, 0.6113], ["O", 0.4792, 0.0437, 0.6338], ["O", 0.0646, 0.8653, 0.7822], ["O", 0.0289, 0.325, 0.5409], ["O", 0.0708, 0.1769, 0.5998], ["O", 0.0485, 0.9544, 0.6152], ["Ti", 0.0935, 0.8511, 0.8368], ["O", 0.2602, 0.2643, 0.5281], ["Ti", 0.8059, 0.5249, 0.7622], ["Ti", 0.4952, 0.8583, 0.5296], ["O", 0.4174, 0.2355, 0.779], ["Ti", 0.5504, 0.6111, 0.8025], ["O", 0.4207, 0.7161, 0.8002], ["O", 0.1509, 0.6791, 0.817], ["Ti", 0.2353, 0.2003, 0.7905], ["Ti", 0.5496, 0.5198, 0.7125], ["Ti", 0.1231, 0.36, 0.704], ["O", 0.8444, 0.4036, 0.7909], ["O", 0.4369, 0.9788, 0.8837], ["O", 0.692, 0.9896, 0.5687], ["Ti", 0.1409, 0.9009, 0.5775], ["O", 0.568, 0.5809, 0.6627], ["N", 0.5929, 0.5762, 0.4998], ["O", 0.6628, 0.2132, 0.523], ["N", 0.1533, 0.5729, 0.7344], ["O", 0.6966, 0.4555, 0.9412], ["Ti", 0.6447, 0.7035, 0.9013], ["Ti", 0.7418, 0.151, 0.6543], ["O", 0.5753, 0.6177, 0.862], ["Ti", 0.2809, 0.046, 0.7007], ["O", 0.8687, 0.927, 0.705], ["O", 0.0152, 0.7796, 0.7097], ["Ti", 0.2724, 0.5995, 0.6938], ["N", 0.2392, 0.5839, 0.9448], ["Ti", 0.3698, 0.5746, 0.9111], ["O", 0.6495, 0.8444, 0.8753], ["O", 0.3399, 0.329, 0.9841], ["O", 0.3969, 0.8561, 0.4833], ["O", 0.0318, 0.9873, 0.8526], ["N", 0.7449, 0.7562, 0.6603], ["O", 0.4852, 0.4811, 0.7918], ["O", 0.8759, 0.2327, 0.8348], ["O", 0.3362, 0.6166, 0.633], ["Ti", 0.5988, 0.7346, 0.6811], ["O", 0.3193, 0.3273, 0.602], ["O", 0.0633, 0.4546, 0.8391], ["O", 0.8073, 0.3674, 0.5222], ["Ti", 0.5969, 0.3719, 0.9158], ["O", 0.3529, 0.107, 0.9435], ["O", 0.9453, 0.0509, 0.7689], ["O", 0.6767, 0.6191, 0.5839], ["O", 0.9245, 0.6051, 0.5727], ["Ti", 0.0817, 0.5593, 0.7834], ["O", 0.9445, 0.6066, 0.7595], ["O", 0.1298, 0.4961, 0.5895], ["O", 0.0319, 0.7675, 0.8867], ["Ti", 0.3017, 0.7032, 0.8371], ["Ti", 0.7062, 0.3261, 0.5705], ["O", 0.2937, 0.1238, 0.8358], ["N", 0.6763, 0.2018, 0.604], ["N", 0.5529, 0.6641, 0.7376], ["Ti", 0.7842, 0.8909, 0.541], ["Ti", 0.1244, 0.1944, 0.5457], ["N", 0.2997, 0.5485, 0.8592], ["O", 0.7932, 0.0451, 0.8427], ["O", 0.7456, 0.4926, 0.7088], ["Ti", 0.5978, 0.1068, 0.5562], ["O", 0.3656, 0.9229, 0.7014], ["Ti", 0.4031, 0.3386, 0.5532], ["Ti", 0.8136, 0.9072, 0.6533], ["O", 0.6355, 0.0044, 0.9454], ["O", 0.2202, 0.4406, 0.666], ["O", 0.1131, 0.662, 0.4812], ["Ti", 0.2595, 0.233, 0.9476], ["Ti", 0.0036, 0.7011, 0.5252], ["Ti", 0.5442, 0.2075, 0.7432], ["O", 0.9157, 0.6155, 0.6494], ["O", 0.446, 0.17, 0.5665], ["O", 0.7986, 0.686, 0.9129], ["O", 0.5392, 0.013, 0.5082], ["O", 0.0751, 0.1133, 0.5024], ["O", 0.0545, 0.391, 0.7621], ["Ti", 0.7143, 0.2004, 0.8375], ["Ti", 0.2132, 0.4188, 0.8579], ["Ti", 0.3433, 0.867, 0.9119], ["O", 0.6491, 0.1922, 0.7877], ["Ti", 0.5199, 0.0858, 0.9225], ["O", 0.844, 0.8286, 0.5942], ["O", 0.0785, 0.2298, 0.6831], ["Ti", 0.7202, 0.9742, 0.8877], ["Ti", 0.5301, 0.0097, 0.6841], ["Ti", 0.9063, 0.7845, 0.9279], ["Ti", 0.8428, 0.4247, 0.6655], ["Ti", 0.5491, 0.5678, 0.5548], ["O", 0.4595, 0.7119, 0.5587], ["Ti", 0.0067, 0.933, 0.7326], ["O", 0.9819, 0.4436, 0.6869], ["O", 0.8262, 0.4089, 0.6026], ["O", 0.8844, 0.0808, 0.6445], ["O", 0.864, 0.7528, 0.5112], ["O", 0.1326, 0.1883, 0.9737], ["Ti", 0.0444, 0.0988, 0.6465], ["Ti", 0.7983, 0.6827, 0.6113], ["Ti", 0.3553, 0.0619, 0.5971], ["O", 0.4177, 0.3765, 0.4912], ["Ti", 0.9297, 0.4343, 0.5487], ["O", 0.8445, 0.9323, 0.9169], ["Ti", 0.0527, 0.6163, 0.6105], ["O", 0.0786, 0.2084, 0.8117], ["O", 0.5684, 0.3981, 0.5655], ["O", 0.9091, 0.3384, 0.9735], ["O", 0.4257, 0.9335, 0.7847], ["O", 0.2736, 0.3656, 0.8103], ["Ti", 0.3568, 0.9852, 0.8315], ["O", 0.4328, 0.1171, 0.7123], ["O", 0.567, 0.8713, 0.7165], ["O", 0.3863, 0.5011, 0.7167], ["O", 0.4269, 0.924, 0.573], ["O", 0.8649, 0.8339, 0.9862], ["N", 0.0222, 0.7011, 0.9631], ["O", 0.533, 0.3522, 0.7266], ["O", 0.6133, 0.1097, 0.8774], ["O", 0.7076, 0.5967, 0.7938], ["O", 0.4674, 0.4524, 0.9185], ["O", 0.0667, 0.8678, 0.5223], ["N", 0.3768, 0.7292, 0.8932], ["Ti", 0.3853, 0.758, 0.6093], ["O", 0.1314, 0.6481, 0.6598], ["O", 0.3296, 0.7229, 0.7189], ["O", 0.1057, 0.0039, 0.6965], ["Ti", 0.9827, 0.3407, 0.8092], ["O", 0.2222, 0.0372, 0.5633], ["O", 0.4962, 0.7986, 0.6439], ["Ti", 0.3818, 0.3802, 0.7609], ["O", 0.5685, 0.7028, 0.9506], ["O", 0.6516, 0.8167, 0.5203], ["Ti", 0.4375, 0.8132, 0.7452], ["O", 0.2324, 0.0847, 0.7558], ["O", 0.3854, 0.4962, 0.5635], ["O", 0.859, 0.9813, 0.5058], ["O", 0.2585, 0.8435, 0.6105], ["Ti", 0.0149, 0.638, 0.7007], ["O", 0.5474, 0.2351, 0.948], ["O", 0.2637, 0.0921, 0.6449], ["O", 0.6333, 0.1378, 0.7002], ["N", 0.2536, 0.8705, 0.8496], ["O", 0.8063, 0.2837, 0.6764], ["Ti", 0.9504, 0.0883, 0.8217], ["O", 0.0967, 0.7287, 0.575]]}, "definitions": "The barrier for holes is the channel's valence edge less the insulator's, and that for electrons is the insulator's conduction edge less the channel's. By our own rule, the glass's valence edge passes over one filled level for every 20 anions, which in oxides usually puts it 0.2 to 0.7 eV under the highest, and with nitrogen can put it further. Its conduction edge passes over up to as many empty levels that are spread over fewer than ten atoms.", "run_times": ["r²SCAN and HSE06 on the channel's crystal in our DFT code (8 atoms): 279 s on 16 vCPUs (AMD EPYC).", "melt, quench and vibrations of the glass with PET-MAD, 6 runs (105 atoms): 2,280 to 2,873 s each on 4 vCPUs (AMD EPYC).", "r²SCAN relaxation of the glass in our DFT code, 6 runs (105 atoms): 161 to 489 s each on 16 vCPUs (AMD EPYC).", "levels of the glass in our DFT code, once with HSE06 and twice with dielectric-dependent PBE0, 6 runs (105 atoms): 326 to 529 s each on 16 vCPUs (AMD EPYC, Intel Xeon).", "melt and quench of the insulator on the channel with PET-MAD, 10 runs (245 atoms): 567 to 1,699 s each on 16 vCPUs (AMD EPYC, Intel Xeon).", "r²SCAN relaxation of the stack in our DFT code, 10 runs (245 atoms): 307 to 606 s each on 16 vCPUs (AMD EPYC, Intel Xeon)."]}